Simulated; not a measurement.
{"fragment": "Si", "formula": "Si", "face": "Rh(211)", "about": "Part of a network of reactions for the thermal atomic layer deposition of Rh on itself. The slab was cut from the crystal at rev-vdW-DF2's lattice (a = 3.811 Å), and is 8.4 Å thick, with its lowest 50% of atoms held. It has (111) terraces three atoms wide, between (100) steps. In rev-vdW-DF2's tests of this slab with Cl, CO and an adatom, a finer k-mesh than the energies' moved an energy of adsorption by up to 0.02 eV (1.3%), a wider cell (where the site was the same) by 0.006 eV (0.4%), and more held layers by 0.03 eV (1.7%), where the percentages are of those energies' mean size. The clean slab has no moment in rev-vdW-DF2, but r²SCAN+rVV10 has a magnetic state that is 2 meV an atom lower, which isn't used.", "method": "Plane-wave PAW DFT. rev-vdW-DF2 made the structures and vibrations, from starts that learned potentials proposed, and r²SCAN+rVV10, optB88-vdW and RPBE are single points on those structures. optB88-vdW is close kin to rev-vdW-DF2, so their agreement shows little, and RPBE has no dispersion, so it binds large fragments too weakly. A star marks what is adsorbed. Each fragment is alone in its cell on a clean face, where a film that grows is crowded and rough. Energies are electronic, with no zero-point energy unless they say so. The slab is Rh72, with its lowest 36 atoms held, in a cell of 1.07 nm² by 22.5 Å, with a dipole correction. Its k-mesh is 2×2 shifted for structures and 3×3 for energies, which are extrapolated from a Gaussian smearing of 0.2 eV. Each energy had a search for lower electronic states. rev-vdW-DF2's also tested for a magnet, and the other methods have spin only where it found one. Free molecules and solids were relaxed in rev-vdW-DF2 too, in cells and meshes of their own, and each method has one cutoff for them and the slab. Atoms count as bonded within 1.22 times the sum of their covalent radii plus 0.1 Å, and hollows of different stacking aren't told apart. Wavenumbers are with the slab held still, so by the reduced mass the stretch of a bond to one of its atoms is too low, by up to about half where that atom is much the lighter.", "search": "The learned potential PET-MAD relaxed 32 starts, which were made by docking it at random sites. Another learned potential relaxed 48 more starts. DFT relaxed 2 of the proposed structures.", "known_errors": ["Against 9 binding energies of H, O and small molecules on Ru, Rh and Ir, derived from measurements, the mean absolute error was 0.33 eV (29% of the mean size) in rev-vdW-DF2, 0.49 (43%) in r²SCAN+rVV10, 0.33 (29%) in optB88-vdW and 0.29 (25%) in RPBE. In rev-vdW-DF2, all of them were too strong. RPBE's error is mostly that of NH₃ and two alkanes, which it binds too weakly or not at all. In rev-vdW-DF2, 7 differences between them of over 0.2 eV (0.61 on average) were 25% off, and 100% had the right sign. So rev-vdW-DF2 missed our pass mark (0.2 eV and 25%, with differences under 50% off and 85% right in sign). Trends between faces are barely tested. No measured case had a halogen, a precursor or a large ligand, or was on Mo or a compound.", "No measured case had B, Si, P, a bare cluster or a C–C scission, and the error in an energy of formation grows with each atom.", "A random 75 early fragments were searched again, about three times as hard and from another seed. In rev-vdW-DF2 that found a state over 0.1 eV lower (3% of a mean formation energy) in 6 of them, by at most 0.8 eV. The larger ones among them had had about 50 to 65 starts on PET-MAD, where later ones have 112."], "formation_energy_eV": {"reaction": "SiH4(g) → Si* + 2 H2(g)", "rev-vdW-DF2": -2.47, "r²SCAN+rVV10": -2.62, "optB88-vdW": -2.29, "RPBE": -2.06, "range": "0.56 eV, 24% of their mean size (0.33 eV without RPBE)", "signs": "agree"}, "in_rev-vdW-DF2": {"bonded": "Si to 5 Rh", "bonds_to_the_slab_Å": {"Si1–Rh(s)": [2.36, 2.36, 2.46, 2.46, 2.57]}, "bader_charge_e": 0.66, "work_function_eV": {"clean": 5.15, "with_it": 5.17}, "d_band_centre_of_the_bonded_atoms_when_clean_eV": -1.76, "largest_move_of_a_slab_atom_Å": 0.15, "wavenumbers_cm-1": "218 240 296", "poses_and_their_eV_above_it_on_the_structures_mesh": [["Si to 5 Rh", 0.0], ["Si to 4 Rh", 0.72]], "structure_Å": "Si1 0.00 0.00 0.47; Rh(s) -0.95 1.06 -1.42; Rh(s) 1.22 -0.72 -1.42; Rh(s) 1.48 1.81 -0.58; Rh(s) -0.21 -2.41 0.05; Rh(s) -2.32 -0.69 0.05"}, "run_times": ["a search for a fragment's poses with the learned potential PET-MAD (73 atoms): 71 s on 16 vCPUs (AMD EPYC).", "relaxations with a learned potential, and not DFT (73 atoms): 4 s on one shared H100.", "rev-vdW-DF2 relaxation of a slab, 3 runs (72 to 73 atoms): 34 to 82 s each on 16 vCPUs (AMD EPYC, Intel Xeon).", "rev-vdW-DF2 single point on a slab, with a search for lower electronic states, 3 runs (72 to 73 atoms): 15 to 686 s each on 16 vCPUs (AMD EPYC, Intel Xeon).", "r²SCAN+rVV10 single point on a slab, with a search for lower electronic states, 2 runs (72 to 73 atoms): 139 to 160 s each on 16 vCPUs (AMD EPYC).", "optB88-vdW single point on a slab, with a search for lower electronic states, 2 runs (72 to 73 atoms): 33 to 48 s each on 16 vCPUs (AMD EPYC).", "RPBE single point on a slab, with a search for lower electronic states, 2 runs (72 to 73 atoms): 38 to 76 s each on 16 vCPUs (AMD EPYC).", "rev-vdW-DF2 force constants of an adsorbate by finite differences in the DFT code (73 atoms): 130 s on 16 vCPUs (Intel Xeon)."]}